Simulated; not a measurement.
{"formula": "Yb3Pt2Ga9", "space_group": "Immm", "property": "relaxed structure and formation energy", "method": {"name": "r²SCAN", "program": "dft", "known_error": "On alloys and other crystals with few anions or none in our tests, it missed measured formation enthalpies by 0.05 eV per atom and volumes by 1.5% on average."}, "notes": ["The hull is built from a list of measured and predicted phases of these elements, in the same method. Most of those were relaxed by a learned potential and then loosely by DFT, which in a few left the potential's cell as it was.", "In our tests the cohesive energies of 22 transition metals missed by 0.4 eV per atom on average, and a compound carries its elements' errors in proportion.", "The states at the Fermi level are averaged over about 0.1 eV.", "A label such as Yb1 counts that element's sites, in the structure's order.", "The formation energy is relative to fcc Yb, fcc Pt and α-Ga.", "Our list of phases has no other structure of this formula, so none was compared.", "r²SCAN binds trivalent Yb too weakly, by about 0.6 eV for each Yb atom beyond its usual error, and divalent YbCl₂ by 0.4, in our tests against measurement. It also puts Yb's filled 4f levels too high, which narrows the gap of a compound of divalent Yb or closes it."], "values": {"formation_energy_eV_per_atom": -0.698, "energy_above_hull_meV_per_atom": 27, "cohesive_energy_eV_per_atom": 3.77, "band_gap_eV": 0.0, "states_at_fermi_level_per_eV_per_atom": 0.5, "unenhanced_sommerfeld_coefficient_mJ_per_K2_per_mol_of_atoms": 1.17, "density_g_per_cm3": 10.19, "volume_Å3_per_atom": 17.89, "magnetic_order": "none", "formation_energy_with_spin_orbit_eV_per_atom": -0.696, "band_gap_with_spin_orbit_eV": 0.0, "states_at_fermi_level_with_spin_orbit_per_eV_per_atom": null, "dimensions_of_bonding": 3, "is_polar": false, "nearest_neighbours_Å": {"Ga–Ga": 2.53, "Pt–Ga": 2.6, "Yb–Ga": 3.03}, "neighbours": {"Yb1": "12 Ga (8 at 3.14 and 4 at 3.19 Å), 4 Pt at 3.66 Å and 2 Yb at 3.73 Å", "Yb2": "14 Ga at 3.03 to 3.59 Å, 2 Pt at 3.05 Å and 1 Yb at 3.73 Å", "Pt": "8 Ga (2 at 2.60, 4 at 2.71 and 2 at 2.79 Å) and 2 Yb at 3.05 Å", "Ga1": "4 Ga at 2.70 Å, 4 Pt at 2.79 Å and 4 Yb at 3.22 Å [cuboctahedron]", "Ga2": "4 Ga (2 at 2.57, 1 at 2.67 and 1 at 2.70 Å), 2 Pt at 2.71 Å and 4 Yb (2 at 3.08, 1 at 3.19 and 1 at 3.40 Å) [1 more Ga at 3.37 Å]", "Ga3": "4 Ga (1 at 2.53, 2 at 2.57 and 1 at 2.67 Å), 1 Pt at 2.60 Å and 4 Yb (2 at 3.03 and 2 at 3.14 Å)"}, "shortest_distances_of_other_pairs_Å": {"Pt–Pt": 3.67}, "lowest_mixture_of_other_formulas": [{"formula": "Yb2Pt3Ga9", "space_group": "C2/c", "share_of_atoms": 0.6, "formation_energy_eV_per_atom": -0.74, "structure_is_by_analogy": true}, {"formula": "YbGa2", "space_group": "P6_3/mmc", "share_of_atoms": 0.343, "formation_energy_eV_per_atom": -0.668, "structure_is_from": "the Materials Project"}, {"formula": "YbPtGa2", "space_group": "Cmcm", "share_of_atoms": 0.057, "formation_energy_eV_per_atom": -0.918, "structure_is_by_analogy": true}], "energy_above_that_mixture_meV_per_atom": 27}, "structure": {"cell": {"a": 4.21, "b": 9.651, "c": 12.334}, "sites": [["Yb", "2a", 0, 0, 0], ["Yb", "4i", 0, 0, 0.3023], ["Pt", "4h", 0, 0.1902, 0.5], ["Ga", "2d", 0.5, 0, 0.5], ["Ga", "8l", 0, 0.2812, 0.1365], ["Ga", "8l", 0, 0.3688, 0.3419]], "relaxed_in": "r²SCAN", "before_relaxation": {"source": "a calculated one from the Materials Project", "space_group": "Immm", "cell": {"a": 4.3, "b": 9.715, "c": 12.384}, "sites": [["Yb", "2a", 0, 0, 0], ["Yb", "4i", 0, 0, 0.2983], ["Pt", "4h", 0, 0.1818, 0.5], ["Ga", "2d", 0.5, 0, 0.5], ["Ga", "8l", 0, 0.2801, 0.1364], ["Ga", "8l", 0, 0.3669, 0.3433]]}}, "notes_on_the_results": {"notes": ["DFT reaches this structure both by itself and after a learned potential has taken the relaxation's first steps. No distortion of lower symmetry was looked for, except any that an order of spins or orbitals brings, so the crystal may be unstable against one.", "The values with spin–orbit coupling rest on a further run, with no atom moved. All the others leave it out. The states vary steeply with energy near the Fermi level, so their average can be far from the density at that level itself.", "The relaxed crystal is itself among the listed phases, one from the Materials Project, and the Materials Project or the COD lists a sample in its space group.", "No lower state came from starting with parallel or opposed spins."]}, "run_times": {"relaxation_and_ground_state": ["r²SCAN single point, 10 runs (14 atoms): from 31 s (135 k-points, light settings) to 6.4 min (135 k-points, spin-polarised, light settings) on 4 vCPUs (AMD EPYC), summing to 21 min.", "r²SCAN single point, 4 runs: from 26 s (14 atoms, 375 k-points) to 10 min (28 atoms, 72 k-points, spin-polarised, light settings) on 16 vCPUs (AMD EPYC), summing to 15 min.", "r²SCAN relaxation, 2 runs (14 atoms): 58 s (81 k-points, 6 steps) and 3.1 min (135 k-points, 13 steps) on 16 vCPUs (AMD EPYC).", "r²SCAN single point with band energies (14 atoms, 192 k-points, bands at 166 k-points): 32 s on 16 vCPUs (AMD EPYC).", "r²SCAN single point with density of states (14 atoms, 81 k-points, 648-point k-mesh for the density of states): 21 s on 16 vCPUs (AMD EPYC).", "r²SCAN+SOC single point with density of states (14 atoms, 81 k-points, 648-point k-mesh for the density of states): 5.5 min on 16 vCPUs (AMD EPYC).", "Together these used 8.3 vCPU-hours."]}}